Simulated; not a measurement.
{"formula": "Mo2SeS3", "space_group": "P3m1", "property": "point defect", "of": {"defect": "S on Se's site"}, "method": {"name": "DD-RSH-CAM supercell at one k-point, with the atoms held where r²SCAN+rVV10 left them after a search in PBEsol, and corrected for its size", "program": "VASP 6.6.1, with our DFT code for the band gap and the permittivities, and pydefect 0.10.1 for the correction", "known_error": "This sort of defect wasn't checked systematically, but donors' levels deeper than 0.1 eV were 0.4 eV from measured ones on average, and anion vacancies' 0.2 eV."}, "notes": ["Charges from +2 to −2 were calculated, in a supercell of 54 atoms whose images lie 9.6 Å apart. There, at one mean-value k-point, away from Γ, VASP relaxed 13 defect structures with PBEsol, and then, with r²SCAN+rVV10, the best at each charge that the defect held. A relaxation stops, often at its first step in the second functional, once it is predicted to gain under 4 meV more in the first or 8 meV in the second, and that gain is counted. One that runs out of steps may have up to 50 meV left. The size correction (after Kumagai and Oba) uses a static permittivity of 6.1 to 15.4 by axis.", "VASP then ran DD-RSH-CAM on one of the defect's structures and on the perfect cell, with the atoms held. Those are the states that were stable in r²SCAN or might become so, and the hybrid hasn't tested any other charge. The valence-band top is the perfect cell's highest level, moved by r²SCAN's step from its k-point to the true top, and the gap of 1.2 eV is DD-RSH-CAM's by our DFT code. DD-RSH-CAM's share of exact exchange falls from 100% at short range to 8% at long range, which is the inverse of the crystal's electronic permittivity, and is half way between at 0.3 Å. Where a band edge is made of d levels whose shell isn't full, DD-RSH-CAM's gap can be far too wide: by 1 to 3 eV in the monoxides from MnO to NiO (Liu et al., 2020, J. Phys.: Condens. Matter 32, 015502). In our tests it is 0.7 eV too wide in TiO₂, whose shell is empty, and in LiCoO₂, whose cobalt has no moment, it is 6.5 eV where HSE06 gives 4.2.", "An electron that might trap itself beside it wasn't sought. Only the nearest neighbours are listed, so longer bonds may be left out."], "caution": "The crystal's structure or ground state is in some doubt; see the notes after the results.", "values": {"host_band_gap_eV": 1.2, "stable_charges": [0], "transition_levels": []}, "structure": {"cell": {"a": 3.205, "c": 12.595}, "sites": [["Mo", "1a", 0, 0, 0], ["Mo", "1b", "1/3", "2/3", 0.4899], ["Se", "1a", 0, 0, 0.6252], ["S", "1a", 0, 0, 0.3682], ["S", "1b", "1/3", "2/3", 0.1228], ["S", "1b", "1/3", "2/3", 0.8773]], "relaxed_in": "r²SCAN+rVV10", "starting_structure": "a calculated one from the Materials Project"}, "ground_state": {"method": "r²SCAN+rVV10", "program": "our DFT code", "energy_above_hull_meV_per_atom": 7, "magnetic_order": "none"}, "notes_on_the_results": {"notes": ["The defect is neutral at every Fermi level, with no level found in the gap. No positive state was found to be stable in the gap. No negative state was found to be stable in the gap.", "Counting from the valence-band top, the study from r²SCAN+rVV10's energies, in HSE06's gap of 1.2 eV, has no level in the gap.", "At a charge of 0, it has 3 Mo at 2.39 Å, where Se had 3 Mo at 2.52 Å.", "The remaining notes are on the crystal's structure and ground state.", "An estimate puts this formula's other structure higher. It rests on a stored DFT result in our DFT code's r²SCAN, shifted by a fit to the scale of our DFT code's r²SCAN+rVV10. Only the shift depends on a structure that a learned potential relaxed.", "At its size, the gap in r²SCAN+rVV10 is typically 20 to 40% too narrow, by our tests, and can be under half the real one."]}, "run_times": {"this_property": ["Our DFT code, r²SCAN DFPT permittivity and Born charges with their ground state (6 atoms, 225 k-points, 225-point k-mesh for the density and further k-points of its own for the field's response): 22 s on 4 vCPUs (AMD EPYC 9R45).", "Our DFT code, RPA@r²SCAN dielectric matrix at one q-point with its ground state (6 atoms, 9 k-points, 1,006 empty bands, 150 eV screening cutoff): 18 s on 16 vCPUs (AMD EPYC).", "Our DFT code, DD-RSH-CAM single point, 2 runs (6 atoms, 225 k-points): 43 to 56 s each on 16 vCPUs (AMD EPYC).", "Our DFT code, DD-RSH-CAM's screened stand-in single point with band energies (6 atoms, 225 k-points, bands at 1 k-point): 61 s on 16 vCPUs (AMD EPYC).", "Our DFT code, r²SCAN single point, 2 runs (6 atoms): 5 s (98 k-points) and 9 s (432 k-points) on 4 vCPUs (Intel Xeon).", "Our DFT code, r²SCAN single point with band energies, 3 runs (6 atoms, 225 k-points): from 6 s (bands at 4 k-points) to 17 s (bands at 179 k-points) on 4 vCPUs, summing to 31 s.", "Our DFT code, HSE06 single point with band energies (6 atoms, 225 k-points, bands at 2 k-points): 55 s on 16 vCPUs (AMD EPYC).", "Our DFT code, HSE06 single point (6 atoms, 225 k-points): 40 s on 16 vCPUs (AMD EPYC).", "Our DFT code, r²SCAN DFPT Γ-point phonons, permittivity and Born charges with their ground state (6 atoms, 225 k-points, 225-point k-mesh for the density and further k-points of its own for the field's response): 19 s on 16 vCPUs (AMD EPYC).", "pydefect, finite-size charge corrections, 12 runs: 2 to 3 s each on 4 vCPUs (AMD EPYC), summing to 28 s.", "Its runs, timed or not, include those on the perfect crystal, and the semilocal search for the defect's structures."]}}